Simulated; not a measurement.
{"formula": "TaPd2Pt", "space_group": "I-4m2", "property": "relaxed structure and formation energy", "method": {"name": "r²SCAN", "program": "dft", "known_error": "On alloys and other crystals with few anions or none in our tests, it missed measured formation enthalpies by 0.05 eV per atom and volumes by 1.5% on average. Its competing phases and elements may have used one too. Put on one zero, their energies agreed within 0.13 meV per atom in nine of ten, but about one magnetic run in fifty ended in another state."}, "notes": ["A learned potential took the relaxation's first steps, and DFT finished it. No distortion of lower symmetry was looked for, except any that an order of spins or orbitals brings, so the crystal may be unstable against one.", "The values with spin–orbit coupling rest on a further run, with no atom moved. All the others leave it out.", "The hull is built from a list of measured and predicted phases of these elements, in the same method. Most of those were relaxed by a learned potential and then loosely by DFT, which in a few left the potential's cell as it was.", "In our tests the cohesive energies of 22 transition metals missed by 0.4 eV per atom on average, and a compound carries its elements' errors in proportion.", "The states at the Fermi level are averaged over about 0.1 eV.", "A label such as Pd1 counts that element's sites, in the structure's order.", "The formation energy is relative to bcc Ta, fcc Pd (ferromagnetic in r²SCAN, unlike the real metal; the moments lower that metal by about 10 meV per Pd atom) and fcc Pt.", "Our list of phases has no other structure of this formula, so none was compared."], "values": {"formation_energy_eV_per_atom": -0.613, "energy_above_hull_meV_per_atom": 0, "cohesive_energy_eV_per_atom": 6.07, "band_gap_eV": 0.0, "states_at_fermi_level_per_eV_per_atom": 0.32, "unenhanced_sommerfeld_coefficient_mJ_per_K2_per_mol_of_atoms": 0.75, "density_g_per_cm3": 15.98, "volume_Å3_per_atom": 15.3, "magnetic_order": "none", "formation_energy_with_spin_orbit_eV_per_atom": -0.611, "band_gap_with_spin_orbit_eV": 0.0, "states_at_fermi_level_with_spin_orbit_per_eV_per_atom": 0.32, "dimensions_of_bonding": 3, "is_polar": false, "nearest_neighbours_Å": {"Pd–Pt": 2.78, "Ta–Pd": 2.78}, "neighbours": {"Ta": "8 Pd (4 at 2.78 and 4 at 2.79 Å) and 4 Pt at 2.79 Å [cuboctahedron]", "Pd1": "4 Ta at 2.78 Å, 4 Pd at 2.79 Å and 4 Pt at 2.79 Å [cuboctahedron]", "Pd2": "4 Pt at 2.78 Å, 4 Ta at 2.79 Å and 4 Pd at 2.79 Å [cuboctahedron]", "Pt": "8 Pd (4 at 2.78 and 4 at 2.79 Å) and 4 Ta at 2.79 Å [cuboctahedron]"}, "shortest_distances_of_other_pairs_Å": {"Ta–Ta": 3.93, "Pt–Pt": 3.93}, "lowest_mixture_of_other_formulas": [{"formula": "TaPd3", "space_group": "I4/mmm", "share_of_atoms": 0.5, "formation_energy_eV_per_atom": -0.481, "structure_is_from": "the Materials Project"}, {"formula": "TaPdPt2", "space_group": "P2_1/m", "share_of_atoms": 0.5, "formation_energy_eV_per_atom": -0.73, "structure_is_from": "our own calculations"}], "energy_above_that_mixture_meV_per_atom": -8}, "structure": {"cell": {"a": 3.926, "c": 7.94}, "sites": [["Ta", "2a", 0, 0, 0], ["Pd", "2b", 0, 0, 0.5], ["Pd", "2c", 0, 0.5, 0.25], ["Pt", "2d", 0, 0.5, 0.75]], "relaxed_in": "r²SCAN", "before_relaxation": {"source": "a guess, made by putting other elements into another crystal's structure, and relaxing or resizing it with learned potentials", "space_group": "I-4m2", "cell": {"a": 3.922, "c": 7.972}, "sites": [["Ta", "2a", 0, 0, 0], ["Pd", "2b", 0, 0, 0.5], ["Pd", "2c", 0, 0.5, 0.25], ["Pt", "2d", 0, 0.5, 0.75]]}}, "notes_on_the_results": {"notes": ["The relaxed crystal is itself among the listed phases, one built by analogy with a form of TaNi₂Pt.", "No lower state came from starting with parallel or opposed spins."]}, "run_times": {"relaxation_and_ground_state": ["The learned potential PET-MAD, first guess at the structure, which DFT may not use (4 atoms): 12 s on 4 vCPUs (AMD EPYC).", "r²SCAN single point, 8 runs: from 7 s (4 atoms, 128 k-points, spin-polarised) to 33 s (8 atoms, 300 k-points, spin-polarised, light settings) on 4 vCPUs (AMD EPYC), summing to 2.1 min.", "r²SCAN relaxation (4 atoms, 600 k-points, 4 steps): 13 s on 4 vCPUs (AMD EPYC).", "r²SCAN relaxation (4 atoms, 3,456 k-points, 5 steps): 16 s on 16 vCPUs (AMD EPYC).", "r²SCAN single point with band energies (4 atoms, 800 k-points, bands at 301 k-points): 18 s on 4 vCPUs (AMD EPYC).", "r²SCAN single point with density of states (4 atoms, 15×15×15 k-mesh): 23 s on 4 vCPUs (AMD EPYC).", "r²SCAN+SOC single point with density of states (4 atoms, 15×15×15 k-mesh): 23 s on 16 vCPUs (AMD EPYC).", "Together these used 23 vCPU-minutes."]}}